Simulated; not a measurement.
{"formula": "Sc4OsHg3", "space_group": "P4/mmm", "property": "Mössbauer parameters", "of": {"nucleus": "189Os"}, "method": {"name": "r²SCAN", "program": "dft", "known_error": "These runs use's own PAW data, which differ from the ground state's."}, "notes": ["The parameters are for atoms at rest. Velocities are for the γ ray of 36.2 keV. The coupling is eQVzz, for the ground level's tabulated quadrupole moment Q of +860 mb (Stone, IAEA, INDC(NDS)-0833, 2021).", "The isomer shift is against a source of ¹⁸⁹Ir, from the density at the nucleus by a straight line that is fitted to the measured shifts of 5 sites. So few sites, none of them in an alloy, make the known error itself unsure, and three of them are complex ions, which we calculated in salts of our own choice. We haven't compared this nucleus's calculated couplings with measured ones.", "Spin–orbit coupling is left out, which can move the gradients at and beside Os and Hg. In our tests it moved some heavy elements' by next to nothing, and Bi's in Bi₂Se₃ by over half."], "structure": {"cell": {"a": 3.326, "c": 14.505}, "sites": [["Sc", "2g", 0, 0, 0.104], ["Sc", "2g", 0, 0, 0.3678], ["Os", "1c", 0.5, 0.5, 0], ["Hg", "1d", 0.5, 0.5, 0.5], ["Hg", "2h", 0.5, 0.5, 0.2374]], "relaxed_in": "r²SCAN", "starting_structure": "a calculated one from the Alexandria database"}, "values": {"sites": {"Os": {"isomer_shift_mm_per_s": -1.02, "quadrupole_coupling_mm_per_s": 11.63, "Vzz_1e21_V_per_m2": 16.3, "asymmetry": 0, "Vzz_axis": "along c"}}}, "ground_state": {"method": "r²SCAN", "program": "dft", "energy_above_hull_meV_per_atom": 6, "magnetic_order": "none"}, "notes_on_the_results": {"notes": ["By Löwdin's projections in the DFT code, Os's d orbitals hold 7.24 electrons, and dxy + dx²−y² − (dxz + dyz)/2 − dz² is −0.11, with z along the axis of Vzz. These counts move charge from anions to cations, so they compare only between sites with like neighbours, and to about 0.03 electron. A positive imbalance makes Vzz more positive, but uneven p orbitals, which aren't counted, often outweigh it."]}, "run_times": {"this_property": ["r²SCAN single point with electric field gradients (8 atoms, 2,592 k-points): 54 s on 4 vCPUs (Intel Xeon).", "r²SCAN single point with electric field gradients on a coarser k-mesh as a check (8 atoms, 1,176 k-points): 71 s on 4 vCPUs (Intel Xeon).", "r²SCAN single point (8 atoms, 576 k-points): 12 s on 4 vCPUs (AMD EPYC).", "Together these used 9.1 vCPU-minutes."]}}